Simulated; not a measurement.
{"series": "Defects on B's site in BAs, at a charge of 0, as scatterers of heat", "what_changes": "the guest", "about": "These values are gathered from the members' own records, and the series may have further members that aren't given here. A pair of members is compared in the methods that have both. The methods disagree on it if two put it in opposite orders, each by more than any stated margin, and it's otherwise too close to tell if one is within that margin. Signs are counted likewise. A percentage is null where the mean size is within the margin. Agreement between methods doesn't show that they're right.", "quantities": [{"quantity": "the thermal resistivity that 1e20 defects per cm³ add at 300 K, in m K/kW", "methods_and_checks": ["Each value is from VASP's force constants in that method, our T-matrix for one defect, and phono3py's Boltzmann equation, with our own sum over the three lowest branches. HSE06 and PBEsol take part of their force constants from r²SCAN, so the three aren't independent. Scattering by free carriers is left out, and for dopants that give them the measured added resistivity is typically four times r²SCAN's. For other impurities r²SCAN's is typically off by a factor of 1.6, either way. Both missed our pass mark of 1.5. Defects nearly always lower the conductivity, so the tally of signs says little here."], "members": [{"member": "C", "note": "It's rough in every method, for a reason that its own record gives.", "r²SCAN": 3.85, "HSE06": 3.23, "PBEsol": 2.71}, {"member": "Al", "r²SCAN": 4.76, "HSE06": 4.62, "PBEsol": 4.8}, {"member": "P", "note": "It's rough in every method, for a reason that its own record gives.", "r²SCAN": 10.3, "HSE06": 10.1, "PBEsol": 9.31}, {"member": "Ti", "note": "It's rough in r²SCAN, for a reason that its own record gives. In r²SCAN the guest has moved 1.9 Å off the site of the B that it replaces, so it isn't a plain substitution, and is more like an interstitial beside a vacancy.", "r²SCAN": 13.2}, {"member": "Cr", "note": "It's rough in r²SCAN and PBEsol, for a reason that its own record gives.", "r²SCAN": 15.5, "PBEsol": 15.4}, {"member": "Fe", "note": "It's rough in every method, for a reason that its own record gives.", "r²SCAN": 12.4, "HSE06": 13.7, "PBEsol": 11.9}, {"member": "Ga", "r²SCAN": 5.29, "HSE06": 5.12, "PBEsol": 5.11}, {"member": "Y", "note": "In r²SCAN the guest has moved 1.0 Å off the site of the B that it replaces, so it isn't a plain substitution, and is more like an interstitial beside a vacancy.", "r²SCAN": 10.8, "HSE06": 10.4, "PBEsol": 10.7}, {"member": "Mo", "note": "It's rough in r²SCAN and HSE06, for a reason that its own record gives.", "r²SCAN": 8.03, "HSE06": 7.72}, {"member": "In", "r²SCAN": 7.35, "HSE06": 7.06, "PBEsol": 7.03}, {"member": "Sb", "note": "It's rough in every method, for a reason that its own record gives.", "r²SCAN": 11.2, "HSE06": 10.6, "PBEsol": 10.5}, {"member": "La", "note": "It's rough in r²SCAN, for a reason that its own record gives. In r²SCAN the guest has moved 0.9 Å off the site of the B that it replaces, so it isn't a plain substitution.", "r²SCAN": 13.6}], "agreement": {"all methods": {"on_each_member's_sign": {"agree": 10, "disagree": 0}, "on_each_pair's_order": {"agree": 43, "disagree": 1}}, "HSE06 against r²SCAN": {"on_each_member's_sign": {"agree": 9, "disagree": 0}, "on_each_pair's_order": {"agree": 36, "disagree": 0}, "mean_difference": -0.159, "mean_absolute_difference_as_percent_of_the_mean_size": 5.4, "mean_absolute_difference_in_changes_between_members_as_percent_of_their_mean_size": 14.3}, "PBEsol against r²SCAN": {"on_each_member's_sign": {"agree": 9, "disagree": 0}, "on_each_pair's_order": {"agree": 35, "disagree": 1}, "mean_difference": -0.443, "mean_absolute_difference_as_percent_of_the_mean_size": 5.0, "mean_absolute_difference_in_changes_between_members_as_percent_of_their_mean_size": 10.5}}}, {"quantity": "the fall in the conductivity, as a mean over directions, at 300 K with 1e20 defects per cm³, in per cent", "methods_and_checks": ["Each value is from VASP's force constants in that method, our T-matrix for one defect, and phono3py's Boltzmann equation, with our own sum over the three lowest branches. HSE06 and PBEsol take part of their force constants from r²SCAN, so the three aren't independent. Scattering by free carriers is left out, and for dopants that give them the measured added resistivity is typically four times r²SCAN's. For other impurities r²SCAN's is typically off by a factor of 1.6, either way. Both missed our pass mark of 1.5. Defects nearly always lower the conductivity, so the tally of signs says little here."], "members": [{"member": "C", "note": "It's rough in every method, for a reason that its own record gives.", "r²SCAN": 84.8, "HSE06": 83.9, "PBEsol": 77.2}, {"member": "Al", "r²SCAN": 87.3, "HSE06": 88.2, "PBEsol": 85.7}, {"member": "P", "note": "It's rough in every method, for a reason that its own record gives.", "r²SCAN": 93.7, "HSE06": 94.3, "PBEsol": 92.1}, {"member": "Ti", "note": "It's rough in r²SCAN, for a reason that its own record gives. In r²SCAN the guest has moved 1.9 Å off the site of the B that it replaces, so it isn't a plain substitution, and is more like an interstitial beside a vacancy.", "r²SCAN": 95.0}, {"member": "Cr", "note": "It's rough in r²SCAN and PBEsol, for a reason that its own record gives.", "r²SCAN": 95.7, "PBEsol": 95.1}, {"member": "Fe", "note": "It's rough in every method, for a reason that its own record gives.", "r²SCAN": 94.7, "HSE06": 95.7, "PBEsol": 93.7}, {"member": "Ga", "r²SCAN": 88.4, "HSE06": 89.2, "PBEsol": 86.4}, {"member": "Y", "note": "In r²SCAN the guest has moved 1.0 Å off the site of the B that it replaces, so it isn't a plain substitution, and is more like an interstitial beside a vacancy.", "r²SCAN": 94.0, "HSE06": 94.4, "PBEsol": 93.1}, {"member": "Mo", "note": "It's rough in r²SCAN and HSE06, for a reason that its own record gives.", "r²SCAN": 92.1, "HSE06": 92.6}, {"member": "In", "r²SCAN": 91.4, "HSE06": 91.9, "PBEsol": 89.8}, {"member": "Sb", "note": "It's rough in every method, for a reason that its own record gives.", "r²SCAN": 94.2, "HSE06": 94.5, "PBEsol": 92.9}, {"member": "La", "note": "It's rough in r²SCAN, for a reason that its own record gives. In r²SCAN the guest has moved 0.9 Å off the site of the B that it replaces, so it isn't a plain substitution.", "r²SCAN": 95.1}], "agreement": {"margin": 1.0, "all methods": {"on_each_member's_sign": {"agree": 10, "disagree": 0}, "on_each_pair's_order": {"agree": 35, "disagree": 0, "too_close_to_tell": 9}}, "HSE06 against r²SCAN": {"on_each_member's_sign": {"agree": 9, "disagree": 0}, "on_each_pair's_order": {"agree": 28, "disagree": 0, "too_close_to_tell": 8}, "mean_difference": 0.456, "mean_absolute_difference_as_percent_of_the_mean_size": 0.7, "mean_absolute_difference_in_changes_between_members_as_percent_of_their_mean_size": 14.0}, "PBEsol against r²SCAN": {"on_each_member's_sign": {"agree": 9, "disagree": 0}, "on_each_pair's_order": {"agree": 28, "disagree": 0, "too_close_to_tell": 8}, "mean_difference": -2.02, "mean_absolute_difference_as_percent_of_the_mean_size": 2.2, "mean_absolute_difference_in_changes_between_members_as_percent_of_their_mean_size": 41.0}}}, {"quantity": "the guest's mean stiffness against being moved alone, as a change in per cent from that of the atom that it replaces", "methods_and_checks": ["Each value is from VASP's force constants in that method, our T-matrix for one defect, and phono3py's Boltzmann equation, with our own sum over the three lowest branches. HSE06 and PBEsol take part of their force constants from r²SCAN, so the three aren't independent. Scattering by free carriers is left out, and for dopants that give them the measured added resistivity is typically four times r²SCAN's. For other impurities r²SCAN's is typically off by a factor of 1.6, either way. Both missed our pass mark of 1.5."], "members": [{"member": "C", "note": "It's rough in every method, for a reason that its own record gives.", "r²SCAN": -20.0, "HSE06": -15.0, "PBEsol": -15.0}, {"member": "Al", "r²SCAN": 7.0, "HSE06": 2.0, "PBEsol": 2.0}, {"member": "P", "note": "It's rough in every method, for a reason that its own record gives.", "r²SCAN": -19.0, "HSE06": -18.0, "PBEsol": -18.0}, {"member": "Ti", "note": "It's rough in r²SCAN, for a reason that its own record gives. In r²SCAN the guest has moved 1.9 Å off the site of the B that it replaces, so it isn't a plain substitution, and is more like an interstitial beside a vacancy.", "r²SCAN": 18.0}, {"member": "Cr", "note": "It's rough in r²SCAN and PBEsol, for a reason that its own record gives.", "r²SCAN": -1.0, "PBEsol": -3.0}, {"member": "Fe", "note": "It's rough in every method, for a reason that its own record gives.", "r²SCAN": 19.0, "HSE06": 3.0, "PBEsol": 21.0}, {"member": "Ga", "r²SCAN": 4.0, "HSE06": 0.0, "PBEsol": 1.0}, {"member": "Y", "note": "In r²SCAN the guest has moved 1.0 Å off the site of the B that it replaces, so it isn't a plain substitution, and is more like an interstitial beside a vacancy.", "r²SCAN": 9.0, "HSE06": 5.0, "PBEsol": 6.0}, {"member": "Mo", "note": "It's rough in r²SCAN and HSE06, for a reason that its own record gives.", "r²SCAN": 40.0, "HSE06": 33.0}, {"member": "In", "r²SCAN": 6.0, "HSE06": 2.0, "PBEsol": 3.0}, {"member": "Sb", "note": "It's rough in every method, for a reason that its own record gives.", "r²SCAN": -2.0, "HSE06": -4.0, "PBEsol": -5.0}, {"member": "La", "note": "It's rough in r²SCAN, for a reason that its own record gives. In r²SCAN the guest has moved 0.9 Å off the site of the B that it replaces, so it isn't a plain substitution.", "r²SCAN": 12.0}], "agreement": {"margin": 2.0, "all methods": {"on_each_member's_sign": {"agree": 5, "disagree": 0, "too_close_to_tell": 5}, "on_each_pair's_order": {"agree": 35, "disagree": 0, "too_close_to_tell": 9}}, "HSE06 against r²SCAN": {"on_each_member's_sign": {"agree": 5, "disagree": 0, "too_close_to_tell": 4}, "on_each_pair's_order": {"agree": 28, "disagree": 0, "too_close_to_tell": 8}, "mean_difference": -4.0, "mean_absolute_difference_as_percent_of_the_mean_size": 38.1, "mean_absolute_difference_in_changes_between_members_as_percent_of_their_mean_size": 30.1}, "PBEsol against r²SCAN": {"on_each_member's_sign": {"agree": 5, "disagree": 0, "too_close_to_tell": 4}, "on_each_pair's_order": {"agree": 30, "disagree": 0, "too_close_to_tell": 6}, "mean_difference": -1.22, "mean_absolute_difference_as_percent_of_the_mean_size": 31.0, "mean_absolute_difference_in_changes_between_members_as_percent_of_their_mean_size": 24.2}}}]}